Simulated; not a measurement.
{"formula": "Ca12Au5N2", "space_group": "C2/m", "property": "electric field gradients and quadrupole couplings", "method": {"name": "r²SCAN", "program": "dft", "known_error": "These runs use's own PAW data, which differ from the ground state's."}, "notes": ["The gradients are for atoms at rest. Vzz is the tensor's principal value of largest size. A coupling is the size of eQVzz/h, for the isotope's tabulated quadrupole moment Q (Stone, IAEA, INDC(NDS)-0833, 2021). A site's number counts its element's sites in the structure's order.", "Spin–orbit coupling is left out, which can move the gradients at and beside Au. In our tests it moved some heavy elements' by next to nothing, and Bi's in Bi₂Se₃ by over half."], "caution": "Some of these results are doubtful; see the notes after them.", "structure": {"cell": {"a": 16.087, "b": 7.496, "c": 9.181, "beta": 106.77}, "sites": [["Ca", "4i", 0.0013, 0, 0.3243], ["Ca", "4i", 0.4997, 0, 0.6828], ["Ca", "8j", 0.1481, 0.2492, 0.0727], ["Ca", "8j", 0.1573, 0.2584, 0.5801], ["Au", "2a", 0, 0, 0], ["Au", "4i", 0.3062, 0, 0.1464], ["Au", "4i", 0.3076, 0, 0.6605], ["N", "4h", 0, 0.2458, 0.5]], "relaxed_in": "r²SCAN", "starting_structure": "a calculated one from the Alexandria database"}, "values": {"sites": {"Ca1": {"Vzz_1e21_V_per_m2": 6.59, "asymmetry": 0.23, "isotope": "43Ca", "quadrupole_coupling_size_MHz": 6.5, "highest_NQR_line_MHz": 1.39}, "Ca2": {"Vzz_1e21_V_per_m2": 1.2, "asymmetry": 0.61, "isotope": "43Ca", "quadrupole_coupling_size_MHz": 1.19, "highest_NQR_line_MHz": 0.244}, "Ca3": {"Vzz_1e21_V_per_m2": 1.05, "asymmetry": 0.84, "isotope": "43Ca", "quadrupole_coupling_size_MHz": 1.03, "highest_NQR_line_MHz": 0.205}, "Ca4": {"Vzz_1e21_V_per_m2": -4.5, "asymmetry": 0.14, "isotope": "43Ca", "quadrupole_coupling_size_MHz": 4.44, "highest_NQR_line_MHz": 0.95}, "Au1": {"Vzz_1e21_V_per_m2": 12.5, "asymmetry": 0.9, "Vzz_axis": "at 39° to its shortest bond (to Ca)", "isotope": "197Au", "quadrupole_coupling_size_MHz": 165, "highest_NQR_line_MHz": 92.9}, "Au2": {"Vzz_1e21_V_per_m2": 2.79, "asymmetry": 0.74, "Vzz_axis": "along b", "isotope": "197Au", "quadrupole_coupling_size_MHz": 36.9, "highest_NQR_line_MHz": 20.1}, "Au3": {"Vzz_1e21_V_per_m2": -8.05, "asymmetry": 0.01, "Vzz_axis": "towards a neighbouring Ca", "isotope": "197Au", "quadrupole_coupling_size_MHz": 106, "highest_NQR_line_MHz": 53.2}, "N": {"Vzz_1e21_V_per_m2": -0.51, "asymmetry": 0.41, "isotope": "14N", "quadrupole_coupling_size_MHz": 0.251, "highest_NQR_line_MHz": 0.214}}}, "ground_state": {"method": "r²SCAN", "program": "dft", "energy_above_hull_meV_per_atom": 64, "magnetic_order": "none"}, "notes_on_the_results": {"notes": ["At Au2, a coarser mesh of k-points changes the gradient by 8%.", "At Au3, a coarser mesh of k-points changes the gradient by 7%.", "By Löwdin's projections in the DFT code, Au1's d orbitals hold 9.69 electrons, and dxy + dx²−y² − (dxz + dyz)/2 − dz² is +0.01, with z along the axis of Vzz; Au2's d orbitals hold 9.70 electrons, and dxy + dx²−y² − (dxz + dyz)/2 − dz² is −0.01, with z along the axis of Vzz; Au3's d orbitals hold 9.69 electrons, and dxy + dx²−y² − (dxz + dyz)/2 − dz² is 0.00, with z along the axis of Vzz. These counts move charge from anions to cations, so they compare only between sites with like neighbours, and to about 0.03 electron. A positive imbalance makes Vzz more positive, but uneven p orbitals, which aren't counted, often outweigh it.", "The gradient at Au1, Au2 and Au3 is less sure than the known error says. Those of linear gold(I) were 11 to 38% too small, and those of square-planar gold(III) up to 1.9 mm/s off, most of all where the measured one is near zero.", "At Ca1, Ca2, Ca3, Ca4 and N, a coarser mesh of k-points may change the gradient by up to a quarter, or by 0.04 × 10²¹ V/m² where it is small.", "Where the asymmetry is near 1, Vzz's sign and axis say little."]}, "run_times": {"this_property": ["r²SCAN single point with electric field gradients (19 atoms, 392 k-points): 99 s on 16 vCPUs (Intel Xeon).", "r²SCAN single point with electric field gradients on a coarser k-mesh as a check (19 atoms, 200 k-points): 2.0 min on 4 vCPUs (Intel Xeon).", "r²SCAN single point (19 atoms, 200 k-points): 77 s on 16 vCPUs (Intel Xeon).", "Together these used 55 vCPU-minutes."]}}